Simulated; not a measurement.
{"formula": "Ba2YCu4O8", "space_group": "Cmmm", "property": "the thermal expansion, the Grüneisen parameter, and the volume and bulk modulus when warm", "method": {"name": "quasi-harmonic phonons, starting from the crystal as relaxed in r²SCAN", "program": "The DFT code; the learned potential PET-OMat; the learned potential PET-OMAD; the learned potential PET-MAD", "settings": {"functional": "r2SCAN", "axes": false}, "run_in": "r²SCAN", "by_quantity": ["bulk modulus: r²SCAN, Reuss's bound at 300 K", "Grüneisen parameter: r²SCAN, quasi-harmonic to first order, at 300 K", "heat capacity: r²SCAN, quasi-harmonic to first order, at constant pressure, with the electrons' part, if any, at 300 K", "linear thermal expansion: r²SCAN, quasi-harmonic to first order, at 300 K; a mean over directions", "mean linear thermal expansion: r²SCAN, quasi-harmonic to first order; a mean over directions"], "in_general": "Phonons at a few wavevectors are calculated with the crystal pulled and pushed, after relaxing it in the chosen functional. Grüneisen's relation gives the expansion, at the volume of 0 K. Further anharmonicity and magnetic disorder are left out. For 50 simple crystals at 300 K, PBEsol and r²SCAN were typically 5–10% off measurement, and one time in ten a quarter off (Adachi, 2009; Corruccini and Gniewek, 1961; others). The DFT code gives the forces and stresses. Our own scripts take the compliance and the phonons by finite differences, and sum over the modes. Learned potentials, on structures that they relaxed, usually guide the choice of wavevectors and swelling.", "caveats": ["Learned potentials only chose its wavevectors and screened its stability.", "Here the full approximation takes each frequency as a straight line in the strain. In our test on seven cubic crystals, a fifth to a third of its rise over the first-order value came from that simplification.", "The ground state's runs didn't search the filling of the open d or f shell, so a state of lower energy, perhaps with a gap, may have been missed.", "This first-order formula was chosen here over the full quasi-harmonic one because it matched measured expansions better, and this crystal may have been among those compared."]}, "caution": "Some of these results are doubtful; see the notes after them.", "structure": {"cell": {"a": 3.854, "b": 27.102, "c": 3.857}, "sites": [["Ba", "4i", 0, 0.1352, 0], ["Y", "2a", 0, 0, 0], ["Cu", "4j", 0, 0.2872, 0.5], ["Cu", "4j", 0, 0.4389, 0.5], ["O", "4i", 0, 0.4472, 0], ["O", "4j", 0, 0.0525, 0.5], ["O", "4j", 0, 0.2182, 0.5], ["O", "4j", 0, 0.3543, 0.5]], "relaxed_in": "r²SCAN", "starting_structure": "a measured one from the Crystallography Open Database"}, "values": {"mean_linear_thermal_expansion_at_300_K_by_r²SCAN_in_10⁻⁶/K": 11.6, "mean_linear_thermal_expansion_from_300_to_1000_K_by_r²SCAN_in_10⁻⁶/K": 12.6, "mean_Grüneisen_parameter_at_300_K_by_r²SCAN": 1.44, "thermal_pressure_coefficient_at_300_K_by_r²SCAN_in_MPa/K": 3.74, "Reuss_bulk_modulus_at_300_K_by_r²SCAN_in_GPa": "102.9 (and 112.6 at 0 K without vibrations)", "heat_capacity_at_constant_pressure_at_300_K_by_r²SCAN_in_J/(K·mol_of_atoms)": 21.4, "volume_at_300_K_with_vibrations_by_r²SCAN_in_Å³_per_atom": "13.61 (and 13.43 without them)", "mean_linear_thermal_expansion_at_300_K_in_the_full_quasi-harmonic_approximation_by_r²SCAN_in_10⁻⁶/K": 12.5, "share_of_the_positive_part_of_the_expansion_at_300_K_that_modes_with_a_negative_Grüneisen_parameter_cancel_by_r²SCAN_in_%": 0}, "notes_on_the_results": {"notes": ["Thermal expansion, quasi-harmonic to first order, in the DFT code with r²SCAN. The phonons are frozen waves at one special wavevector, in a supercell of 60 atoms, with the crystal pulled and pushed by up to 0.8%. As a check, a set that samples the zone more coarsely (one special wavevector, in a supercell of 30 atoms) gives a mean coefficient of 11.7 × 10⁻⁶/K and a mean Grüneisen parameter of 1.45. Both sets were chosen by the learned potentials PET-OMAD and PET-MAD, which give 12.5 and 10.7 × 10⁻⁶/K for the mean coefficient, on structures that the potentials relaxed and DFT didn't.", "At 300 K the mean linear coefficient is 11.6 × 10⁻⁶/K. The mean coefficient is 6.6 at 100 K, 10.1 at 200 K, 12.2 at 400 K, 12.5 at 500 K, 12.8 at 700 K, 13.0 at 1000 K and 13.0 at 1300 K, and averages 12.6 from 300 to 1000 K. The modes and the stiffness are kept as at 0 K, so a real crystal's coefficient usually rises further when hot.", "At 300 K the coefficient is the mean Grüneisen parameter, 1.44, times the heat capacity, 2.60 J/(K cm³), over three times the bulk modulus, 107.8 GPa by Reuss's bound, all at the volume that zero-point motion gives at 0 K. The first two multiply to the thermal pressure coefficient, by which the pressure rises at fixed volume: 3.74 MPa/K. The full quasi-harmonic approximation, which lets the crystal soften as it swells, gives 12.5 × 10⁻⁶/K, which is no surer. Here the full approximation takes each frequency as a straight line in the strain. In our test on seven cubic crystals, a fifth to a third of its rise over the first-order value came from that simplification.", "The lowest third of the modes, at 119 cm⁻¹ on average and with 39% of their kinetic energy on Ba, have a Grüneisen parameter of 1.88, and add 5.8 × 10⁻⁶/K to the mean coefficient. For the middle third (248 cm⁻¹, 60% on O) those are 1.27 and 3.6, and for the highest (468 cm⁻¹, 89% on O) 1.06 and 2.2. In the coarser set of wavevectors the parameters differ from these by up to 0.08, and the frequencies by up to 8%. No mode at these wavevectors has a negative Grüneisen parameter.", "Zero-point motion changes the static crystal's volume by +0.68%, and warming to 300 K by a further +0.68%, which makes 13.61 Å³ per atom. That takes the bulk modulus from the static crystal's 112.6 GPa to 102.9. The heat capacity at 300 K is 21.1 J/(K·mol of atoms) at constant volume, and 21.4 at constant pressure. Of each, 0.1 is the electrons'.", "The calculated modes' frequencies follow, in cm⁻¹ at the volume of 0 K, with each one's Grüneisen parameter under an even pressure in brackets. At q = (1/4, 1/4, 1/4): 69 (1.88), 74 (1.02), 85 (2.42), 88 (2.31), 97 (2.96), 100 (2.84), 105 (2.02), 122 (1.64), 123 (2.05), 132 (2.78), 141 (1.73), 144 (0.88), 165 (1.23), 171 (1.16), 174 (1.18), 181 (2.23), 184 (1.15), 206 (1.50), 212 (1.61), 223 (1.71), 231 (0.95), 237 (1.02), 240 (1.11), 242 (1.10), 261 (1.26), 285 (0.87), 288 (0.88), 298 (1.18), 303 (1.30), 325 (1.11), 333 (1.15), 344 (1.14), 370 (1.01), 404 (0.90), 424 (0.77), 449 (1.73), 457 (0.88), 462 (1.57), 465 (0.92), 487 (0.90), 507 (1.07), 559 (0.97), 565 (0.90), 596 (0.98), 598 (0.93). Here q is in the reciprocal axes of the conventional cell.", "In DFT the crystal is stable at the wavevectors that were calculated, near the volume that zero-point motion gives it. The electrons are smeared by 0.25 eV, which can hide an instability that comes from states near the Fermi level. The crystal is stable throughout the zone in the learned potentials PET-OMAD and PET-MAD, on structures that the potentials relaxed and DFT didn't. But in the learned potential PET-OMat, which relaxes the structure in place of DFT, the crystal has an imaginary mode of 25i cm⁻¹ at rest or under a slight strain. None of the distortions that DFT tried, frozen in with nothing relaxed, lowers its energy noticeably. If it has a very soft mode after all, DFT's wavevectors miss what that adds. Left out are defects, melting and other changes of phase, and any anharmonicity beyond the modes' shift with strain. The spins keep their order at 0 K, so what its loss does to the volume, which makes Invar and other magnets shrink, is left out too. The wavevectors were chosen without spins, as the moments are small."], "on_the_method": {"caveats": ["The crystal is stable throughout the zone in the learned potentials PET-OMAD and PET-MAD, on structures that the potentials relaxed and DFT didn't. But in the learned potential PET-OMat, which relaxes the structure in place of DFT, the crystal has an imaginary mode of 25i cm⁻¹ at rest or under a slight strain."]}}, "run_times": {"this_calculation": ["The learned potential PET-OMat, relaxation, and quasi-harmonic phonons in supercells (15-atom unit cell): 2.1 min on 4 vCPUs (AMD EPYC).", "The learned potential PET-OMAD, relaxation, and quasi-harmonic phonons in supercells (15-atom unit cell): 2.0 min on 4 vCPUs (AMD EPYC).", "The learned potential PET-MAD, relaxation, and quasi-harmonic phonons in supercells (15-atom unit cell): 2.8 min on 4 vCPUs (AMD EPYC).", "The learned potential PET-OMat, search for soft phonons and shears in small supercells, with nothing relaxed (30-atom unit cell, 6 irreducible q-points): 41 s on 4 vCPUs (AMD EPYC).", "The learned potential PET-MAD, search for soft phonons and shears in small supercells, with nothing relaxed (30-atom unit cell, 6 irreducible q-points): 53 s on 4 vCPUs (AMD EPYC).", "r²SCAN single point, 116 runs (spin-polarised): from 34 s (30 atoms, 100 k-points) to 11 min (60 atoms, 36 k-points) on 16 vCPUs, summing to 4.6 h.", "Together these used 74 vCPU-hours."]}}